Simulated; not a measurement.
{"formula": "In2PaBr4Cl2", "space_group": "C2/m", "property": "Bader charges", "method": {"name": "r²SCAN+rVV10, with Bader's analysis of the density", "program": "our DFT code", "known_error": "In our tests on over 100 crystals, our DFT code's and VASP's mean charges of an element differed by 0.01 e in the median, and by about 0.3 e at most, in perchlorates, where our DFT code's match a calculation with all the electrons."}, "notes": ["A Bader charge is not an oxidation state: in a salt it's usually smaller, and in an alloy it also counts how the atoms share the space.", "Our own script averages the atoms' charges, and gives any maximum of the density on a bond between two like atoms of a non-metal or metalloid to those atoms.", "The values leave out spin–orbit coupling.", "The remaining notes are on the crystal's structure and ground state.", "Few compounds of Pa have been made, so a missing competing phase is likelier than usual.", "A partly filled 5f shell has several states in r²SCAN, and a calculation can end in one that is up to 0.1 eV per atom above the lowest, with another gap and another ranking of the magnetic orders.", "r²SCAN puts the filled 5f levels of protactinium too high and the empty ones too low, so the real gap may be much wider than r²SCAN's, as it was by 1.5 to 2 eV in our tests of three dioxides.", "With spin–orbit coupling a gap in r²SCAN+rVV10 is usually too narrow, so it needn't be nearer the real one than the gap without.", "r²SCAN+rVV10 can choose the wrong magnetic order, or give one to a crystal that really has none."], "caution": "The crystal's structure or ground state is in some doubt; see the notes after the results.", "values": {"mean_charges_e": {"In": 0.78, "Pa": 2.36, "Br": -0.64, "Cl": -0.69}, "mean_basin_volumes_Å3": {"In": 33.2, "Pa": 20.0, "Br": 37.1, "Cl": 31.2}}, "structure": {"cell": {"a": 12.544, "b": 7.614, "c": 6.279, "beta": 96.66}, "sites": [["In", "4i", 0.3161, 0, 0.744], ["Pa", "2a", 0, 0, 0], ["Br", "8j", 0.1148, 0.2591, 0.8031], ["Cl", "4i", 0.1503, 0, 0.3228]], "relaxed_in": "r²SCAN+rVV10", "starting_structure": "a calculated one from the Alexandria database"}, "ground_state": {"method": "r²SCAN+rVV10", "program": "our DFT code", "energy_above_hull_meV_per_atom": 22, "magnetic_order": "ferromagnetic", "kind_of_order_is_decided_in_this_method": false}, "notes_on_the_results": {"notes": ["The remaining notes are on the crystal's structure and ground state.", "The crystal's relaxation moved far from the starting structure.", "The ground state's moments on protactinium are the spins alone, without the orbital moments that spin–orbit coupling brings. The real moments on protactinium, and their order, may be quite different, or they may vanish.", "The magnetic order is undecided, since the lowest states are too close to rank with confidence.", "The gap depends on the order: in r²SCAN+rVV10 and on the same k-points, another state, with opposed spins and no net moment, has a gap that is 0.07 eV wider."]}, "run_times": {"this_property": ["Our DFT code, r²SCAN+rVV10 single point with Bader charges (9 atoms, 144 k-points, spin-polarised): 42 s on 16 vCPUs (Intel Xeon)."]}}